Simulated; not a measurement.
{"formula": "ScFe6Si6", "space_group": "P6/mmm", "property": "magnetic moments under pressure", "method": {"name": "r²SCAN, from cells of slightly less and more volume with the shape and atoms relaxed, at 0 K", "program": "dft", "known_error": "In our tests of r²SCAN on three strongly magnetic metals, the net moment's fall with pressure was within 12% of the measured one in two of them, but three times too small in YFe₂, and in 29 crystals whose d ln m/d ln V was 1 or more, another meta-GGA found no magnetic order in half, and typically differed by a factor of two in the rest."}, "notes": ["The remaining notes are on the crystal's structure and ground state.", "r²SCAN puts the magnetic metals Cr, Fe and Co too low in energy beside many of their compounds, so one that has been made can seem unstable, most of all where that element is among its competing phases.", "r²SCAN can give a metal moments that are too large, or that the real one lacks, and can choose the wrong order."], "values": {"log_moment_slope_with_log_volume": 1.37, "hydrostatic_bulk_modulus_GPa": 154}, "structure": {"cell": {"a": 4.897, "c": 7.835}, "sites": [["Sc", "1a", 0, 0, 0], ["Fe", "6i", 0.5, 0, 0.2497], ["Si", "2c", "1/3", "2/3", 0], ["Si", "2d", "1/3", "2/3", 0.5], ["Si", "2e", 0, 0, 0.3478]], "relaxed_in": "r²SCAN", "starting_structure": "a guess, made by putting other elements into another crystal's structure, and relaxing or resizing it with learned potentials"}, "ground_state": {"method": "r²SCAN", "program": "dft", "energy_above_hull_meV_per_atom": 5, "magnetic_order": "antiferromagnetic"}, "notes_on_the_results": {"notes": ["With 2% less and more volume (steps of 0.02 in ln V), and the shape and atoms relaxed, in the same magnetic order, the pressure changes by +3.16 and −3.00 GPa, which is a bulk modulus of 154 GPa. Each 1% of volume changes a by 0.37% and c by 0.26%.", "The integral of the spin density's size, which is 1.16 μB per atom, changes by −2.97% when squeezed and by +2.51% when stretched, so d ln m/d ln V is 1.37."]}, "run_times": {"this_property": ["r²SCAN relaxation in a fixed cell, 5 runs (13 atoms, 700 k-points, spin-polarised): from 27 s (2 steps) to 56 s (3 steps) on 16 vCPUs (Intel Xeon), summing to 3.5 min."]}}